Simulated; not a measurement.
{"property": "migration barrier of a dopant or an impurity", "host": "Al", "host_structure": "fcc", "guest": "Mg", "defect": "Mg on a site of Al, paired with a vacancy of Al", "definition": "The highest point of the lowest path that was found on which the guest can travel without end in at least one direction, counted from the defect's lowest form (a form is a relaxed local minimum). As for diffusion in equilibrium, the path needn't pass through that form, though a guest that starts there has to get out of it first. Only paths on which the vacancy stays within 4.0 Å of the guest's site count, so the path has any way that the vacancy needs round the guest as well as their exchange. It leaves out the energy to form the vacancy.", "method": "Plane-wave PAW DFT in our DFT code, on the host's r²SCAN lattice, with the supercell fixed and all atoms free. Forms were relaxed from many starts and joined by climbing-image elastic bands, in r²SCAN at 420 eV, in 108 sites with 3×3×3 k-points. In all it took 7 relaxations and 8 bands in r²SCAN. r²SCAN's barrier is from single points on the deciding structures, at 520 eV with 6×6×6 k-points. It has no spin polarisation. There is no zero-point, thermal, spin–orbit or added dispersion term.", "known_errors": "r²SCAN missed 10 measured activation energies of solutes in Cu and Al by 0.23 eV on average (at worst 0.56 too low). No other host was checked. The search can miss a lower form or path. A second one, with other random starts and twice the effort, moved 3 of 97 barriers by over 0.1 eV. VASP, on the same structures, came within 0.02 eV of 18 r²SCAN barriers of closed-shell defects in hosts with a gap, on average, and 0.11 at worst.", "migration_barrier_eV": {"r2SCAN": 0.71}, "r2SCAN_barrier_is_for_travel": "in all three dimensions", "highest_hop_in_which_the_guest_moves": {"top_over_the_lowest_form_eV": {"r2SCAN": 0.61}, "top_over_its_own_lower_end_in_r2SCAN_as_relaxed_eV": 0.61}, "diffusion_by_thermal_vacancies": {"about": "The activation energy is the formation energy, less the binding (positive if they attract), plus the migration barrier, all in r²SCAN.", "r2SCAN_vacancy_formation_eV": 0.79, "r2SCAN_binding_of_the_lowest_pair_eV": 0.02, "r2SCAN_activation_energy_eV": 1.48}, "directions": {"about": "These are r²SCAN's as relaxed, and those by extent count from form A. Directions and planes are in the conventional cell, and stand for their equivalents, which together may span more dimensions than one path does. All but the lowest had a lighter search, and so are upper bounds.", "r2SCAN_barriers_by_extent_of_travel_eV": {"in all three dimensions": 0.71}}, "path": {"about": "Structures and energies here are r²SCAN's as relaxed, before the final single points, and energies count from form A. A letter stands for all of a form's copies by symmetry, and a hop may be taken either way. Up to five of the lowest forms are listed, with those on the path. Other atoms than those named may lie well off their sites.", "forms": {"A": {"r2SCAN_energy_eV": 0.0, "is": "Mg on a site of Al, with a site of Al empty 4.0 Å from its own. Nearest to the guest are 12 Al at 2.86 Å."}, "B": {"r2SCAN_energy_eV": -0.02, "is": "Mg on a site of Al, with a site of Al empty 2.8 Å from its own. Nearest to the guest are 11 Al at 2.82 to 2.94 Å."}}, "hops": [{"hop": 1, "between": ["B", "A"], "largest_moves": "Al by 2.7 Å", "r2SCAN_energies_along_it_eV": [-0.02, 0.12, 0.56, 0.71, 0.69, 0.38, 0.15, 0.0], "is_the_highest": true}, {"hop": 2, "between": ["B", "B"], "largest_moves": "Mg by 2.6 Å", "r2SCAN_energies_along_it_eV": [-0.02, 0.11, 0.46, 0.59, 0.44, 0.13, -0.02]}], "a_sequence_of_hops_that_repeats": [1, 1, 2], "at_the_highest_saddle": "Nearest to the guest are 12 Al at 2.83 to 3.04 Å."}, "r2SCAN_as_relaxed_by_sites_in_the_supercell_eV": {"108": 0.73}, "structures": {"about": "The cells are the host's r²SCAN ones. The atoms are those within 4.5 Å of the guest, in Å from it, as r²SCAN relaxed them. The saddle needn't lie beside the lowest form.", "space_group": "Fm-3m (225)", "conventional_cell_ang": [[3.992, 0.0, 0.0], [0.0, 3.992, 0.0], [0.0, 0.0, 3.992]], "supercell_ang": [[0.0, 0.0, 11.975], [11.975, 0.0, 0.0], [0.0, 11.975, 0.0]], "lowest_form": ["Mg 0.00 0.00 0.00", "Al -2.05 -1.99 0.00", "Al -2.04 1.99 0.00", "Al -2.05 0.00 -1.99", "Al -2.05 0.00 1.99", "Al 0.01 -2.02 -2.02", "Al 0.01 2.02 -2.02", "Al 0.01 -2.02 2.02", "Al 0.01 2.02 2.02", "Al 2.02 -2.02 0.00", "Al 2.02 0.00 -2.02", "Al 2.02 2.02 0.00", "Al 2.02 0.00 2.02", "Al 0.00 -3.98 0.00", "Al 0.00 0.00 -3.98", "Al 0.00 3.98 0.00", "Al 0.00 0.00 3.99", "Al 4.00 0.00 0.00"], "highest_saddle": ["Mg 0.00 0.00 0.00", "Al -2.03 1.97 0.00", "Al 1.95 -0.09 2.05", "Al 1.95 -0.09 -2.05", "Al 1.93 -2.11 0.00", "Al -0.11 1.89 2.16", "Al -0.11 1.89 -2.16", "Al -2.10 -0.10 2.01", "Al -2.10 -0.10 -2.01", "Al -0.08 -2.11 2.00", "Al -0.08 -2.11 -2.00", "Al -2.08 -2.10 0.00", "Al 0.96 2.89 0.00", "Al 3.86 -0.07 0.00", "Al -0.09 -0.13 4.02", "Al -0.09 -0.13 -4.02", "Al -4.06 -0.08 0.00", "Al -0.08 -4.11 0.00"]}, "warnings_in_any_run_including_those_set_aside": {"cutoff_below_recommended": "The cutoff of 420 eV is below the recommended 500 eV."}, "run_times": ["a stretch of the search, which is many r²SCAN relaxations and elastic bands, in our DFT code (107 atoms): 4,797 s on 16 vCPUs (AMD EPYC).", "r²SCAN single point, at the higher cutoff and on the finer mesh, in our DFT code, 4 runs (107 atoms): 328 to 405 s each on 16 vCPUs (AMD EPYC).", "r²SCAN relaxation and single point of a cell without the pair, in our DFT code, 3 runs (107 to 108 atoms): 486 to 530 s each on 16 vCPUs (AMD EPYC)."]}